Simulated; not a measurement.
{"formula": "La2PtGa3", "space_group": "Fmmm", "property": "relaxed structure and formation energy", "method": {"name": "r²SCAN", "program": "dft", "known_error": "On alloys and other crystals with few anions or none in our tests, it missed measured formation enthalpies by 0.05 eV per atom and volumes by 1.5% on average. Its competing phases and elements may have used any of our builds. Put on one zero, their energies agreed within 0.13 meV per atom in nine of ten, but about one magnetic run in fifty ended in another state."}, "notes": ["A learned potential took the relaxation's first steps, and DFT finished it. No distortion of lower symmetry was looked for, except any that an order of spins or orbitals brings, so the crystal may be unstable against one.", "The values with spin–orbit coupling rest on a further run, with no atom moved. All the others leave it out.", "The hull is built from a list of measured and predicted phases of these elements, in the same method. Most of those were relaxed by a learned potential and then loosely by DFT, which in a few left the potential's cell as it was.", "In our tests the cohesive energies of 22 transition metals missed by 0.4 eV per atom on average, and a compound carries its elements' errors in proportion.", "The states at the Fermi level are averaged over about 0.1 eV.", "A label such as La1 counts that element's sites, in the structure's order.", "The formation energy is relative to double hcp La, fcc Pt and α-Ga."], "structure": {"cell": {"a": 8.447, "b": 8.788, "c": 15.185}, "sites": [["La", "8f", 0.25, 0.25, 0.25], ["La", "8g", 0.2322, 0, 0], ["Pt", "8i", 0, 0, 0.1665], ["Ga", "8i", 0, 0, 0.3346], ["Ga", "16m", 0, 0.2446, 0.417]], "relaxed_in": "r²SCAN", "before_relaxation": {"source": "a calculated one from the Alexandria database", "space_group": "Fmmm", "cell": {"a": 8.053, "b": 8.978, "c": 15.545}, "sites": [["La", "8f", 0.25, 0.25, 0.25], ["La", "8g", 0.2323, 0, 0], ["Pt", "8i", 0, 0, 0.1672], ["Ga", "8i", 0, 0, 0.3345], ["Ga", "16m", 0, 0.2462, 0.4164]]}}, "values": {"formation_energy_eV_per_atom": -0.927, "energy_above_hull_meV_per_atom": 44, "cohesive_energy_eV_per_atom": 4.6, "band_gap_eV": 0.0, "states_at_fermi_level_per_eV_per_atom": 0.83, "unenhanced_sommerfeld_coefficient_mJ_per_K2_per_mol_of_atoms": 1.96, "density_g_per_cm3": 8.04, "volume_Å3_per_atom": 23.48, "magnetic_order": "none", "formation_energy_with_spin_orbit_eV_per_atom": -0.922, "band_gap_with_spin_orbit_eV": 0.0, "states_at_fermi_level_with_spin_orbit_per_eV_per_atom": 0.79, "dimensions_of_bonding": 3, "is_polar": false, "nearest_neighbours_Å": {"Ga–Ga": 2.49, "Pt–Ga": 2.55, "La–Pt": 3.2}, "neighbours": {"La1": "4 Pt at 3.30 Å and 8 Ga (4 at 3.30 and 4 at 3.31 Å)", "La2": "2 Pt at 3.20 Å, 10 Ga (4 at 3.24, 4 at 3.37 and 2 at 3.38 Å) and 1 La at 3.92 Å", "Pt": "3 Ga (1 at 2.55 and 2 at 2.58 Å) and 6 La (2 at 3.20 and 4 at 3.30 Å)", "Ga1": "2 Ga at 2.49 Å, 1 Pt at 2.55 Å and 6 La (4 at 3.31 and 2 at 3.38 Å)", "Ga2": "2 Ga at 2.49 and 2.52 Å, 1 Pt at 2.58 Å and 6 La (2 at 3.24, 2 at 3.30 and 2 at 3.37 Å)"}, "lowest_mixture_of_other_formulas": [{"formula": "LaGa2", "space_group": "P6/mmm", "share_of_atoms": 0.5, "formation_energy_eV_per_atom": -0.819, "structure_is_from": "the Materials Project"}, {"formula": "LaPtGa", "space_group": "Pnma", "share_of_atoms": 0.5, "formation_energy_eV_per_atom": -1.123, "structure_is_from": "the Materials Project"}], "energy_above_that_mixture_meV_per_atom": 44}, "notes_on_the_results": {"notes": ["Another structure of this formula, one from Alexandria in space group Pmm2, lies 1 meV per atom above the crystal, which counts as a tie, and has nearly the same volume.", "No lower state came from starting with parallel or opposed spins."]}, "run_times": {"relaxation_and_ground_state": ["The learned potential PET-MAD, first guess at the structure, which DFT may not use (12 atoms): 11 s on 4 vCPUs (AMD EPYC).", "r²SCAN single point, 10 runs (12 atoms): from 12 s (32 k-points, spin-polarised) to 29 s (128 k-points, spin-polarised, light settings) on 4 vCPUs (AMD EPYC), summing to 3.6 min.", "r²SCAN single point, 7 runs: from 11 s (12 atoms, 360 k-points) to 30 s (24 atoms, 72 k-points, spin-polarised, light settings) on 16 vCPUs (AMD EPYC), summing to 2.3 min.", "r²SCAN relaxation, 2 runs (12 atoms): 11 s (147 k-points, 7 steps) and 29 s (360 k-points, 6 steps) on 16 vCPUs (AMD EPYC).", "r²SCAN single point with band energies (12 atoms, 189 k-points, bands at 160 k-points): 16 s on 16 vCPUs (AMD EPYC).", "r²SCAN single point with density of states (12 atoms, 75 k-points, 600-point k-mesh for the density of states): 13 s on 16 vCPUs (Intel Xeon).", "r²SCAN+SOC single point with density of states (12 atoms, 75 k-points, 600-point k-mesh for the density of states): 37 s on 16 vCPUs (AMD EPYC).", "Together these used 80 vCPU-minutes."]}}